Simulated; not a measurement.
{"series": "Scattering at the faces of Ru (hcp), with a thin quenched layer of Si3N4", "what_changes": "the face", "about": "These values are gathered from the members' own records, and the series may have further members that aren't given here. A pair of members is compared in the methods that have both. The methods disagree on it if two put it in opposite orders, each by more than any stated margin, and it's otherwise too close to tell if one is within that margin. Signs are counted likewise. A percentage is null where the mean size is within the margin. Agreement between methods doesn't show that they're right.", "quantities": [{"quantity": "drift_lost", "methods_and_checks": ["Plane-wave PAW DFT in the DFT code gave the probabilities with which the face reflects each Bloch state at the Fermi level of a half-infinite crystal into each other one. Boltzmann's equation then gave what that costs a current along the face, with the crystal's own band velocities and one mean free path for all states. Nothing is fitted. Structures were relaxed in r²SCAN (with rVV10 under a sheet), in cells about 1 nm wide, but for steps and ordered layers. A learned potential first relaxed any defects and roughness, and annealed or melted any cover that was laid at random, which may have ordered. All methods share those structures. Faces and their endings were chosen by their geometry, and not by their energies. drift_lost is 0 for a face that keeps every electron's velocity along it, and 1 for a diffuse one, and it passes 1 where electrons are turned back. One minus it is the specularity that gives a thick film the same resistivity under Fuchs' boundary condition on this crystal's own Fermi surface. That isn't the one that the free-electron formula would fit, nor the share that keeps its wavevector. The added resistivity times the thickness is for one such face on a film that is much thicker than the mean free path, and doesn't depend on that path. Both are means over the current's directions in the face, unless one is named. A point defect's cross-section is the rise in drift_lost over the flat bare face's, times the area for each defect. The atoms are frozen. Left out are roughness on scales beyond the cell, any conduction by surface states or by a covering layer itself, collisions while an electron lingers at the face, and a thin film's own quantised bands. This method missed its lab check. The main method differed from 14 measured rises in resistivity of thin single-crystal films, of 6 elemental metals, by a factor of 1.8 on average (all too low), with a guessed roughness or cover and the other face diffuse. In the one magnet it was over fourfold too low. It differed from 12 measured effects of covering or roughening a face by a factor of 2.0 on average, and on differences between one metal's covers did hardly better than predicting none. Nearly all of those measurements are from one laboratory. No compound has a firm check. Earlier calculations of scattering at faces missed too. For adsorbates in eight small cells, a cutoff of 570 eV, a thicker slab and a denser self-consistent mesh each moved drift_lost by at most 1.5%, four times the summed k-points by at most 3% (but one bare face's by 7%), and a deeper and finer relaxation by at most 6%. Cells 1.5 times as wide moved it by at most 3% for four rough faces and by +13% for an oxidised one, and raised four lone adsorbates' cross-sections by 0 to 23%. A smearing of 0.2 eV can itself change a face's reflections. Quantum wave packets, in tight-binding models fitted to DFT, were run on wide unrelaxed films 4 to 10 nm thick, with a lifetime of 15 fs. Their rise over the bulk's resistivity was the following multiple of this model's for the same finite film: 1.07 to 1.4 for rough Cu(111) and Cu(100), 1.4 to 1.6 for rough Rh(111), 1.6 to 2.4 for rough Mo(100), 0.8 to 0.9 for flat Cu(111), 1.2 to 1.3 for flat Rh(111), and 1.6 to 1.9 for flat Mo(100). On flat Cu(100) they gave a rise of 2 to 4%, where this model gives under 0.5%."], "members": [{"member": "Ru(0001)", "r²SCAN": 0.797, "PBEsol": 0.794, "LAK": 0.796}, {"member": "Ru(10-10), ending in Ru that lies 0.78 Å above the next layer", "r²SCAN": 0.803, "PBEsol": 0.8, "LAK": 0.805}, {"member": "Ru(11-20)"}]}, {"quantity": "one face's added resistivity times the film's thickness, in µΩ cm nm", "methods_and_checks": ["Plane-wave PAW DFT in the DFT code gave the probabilities with which the face reflects each Bloch state at the Fermi level of a half-infinite crystal into each other one. Boltzmann's equation then gave what that costs a current along the face, with the crystal's own band velocities and one mean free path for all states. Nothing is fitted. Structures were relaxed in r²SCAN (with rVV10 under a sheet), in cells about 1 nm wide, but for steps and ordered layers. A learned potential first relaxed any defects and roughness, and annealed or melted any cover that was laid at random, which may have ordered. All methods share those structures. Faces and their endings were chosen by their geometry, and not by their energies. drift_lost is 0 for a face that keeps every electron's velocity along it, and 1 for a diffuse one, and it passes 1 where electrons are turned back. One minus it is the specularity that gives a thick film the same resistivity under Fuchs' boundary condition on this crystal's own Fermi surface. That isn't the one that the free-electron formula would fit, nor the share that keeps its wavevector. The added resistivity times the thickness is for one such face on a film that is much thicker than the mean free path, and doesn't depend on that path. Both are means over the current's directions in the face, unless one is named. A point defect's cross-section is the rise in drift_lost over the flat bare face's, times the area for each defect. The atoms are frozen. Left out are roughness on scales beyond the cell, any conduction by surface states or by a covering layer itself, collisions while an electron lingers at the face, and a thin film's own quantised bands. This method missed its lab check. The main method differed from 14 measured rises in resistivity of thin single-crystal films, of 6 elemental metals, by a factor of 1.8 on average (all too low), with a guessed roughness or cover and the other face diffuse. In the one magnet it was over fourfold too low. It differed from 12 measured effects of covering or roughening a face by a factor of 2.0 on average, and on differences between one metal's covers did hardly better than predicting none. Nearly all of those measurements are from one laboratory. No compound has a firm check. Earlier calculations of scattering at faces missed too. For adsorbates in eight small cells, a cutoff of 570 eV, a thicker slab and a denser self-consistent mesh each moved drift_lost by at most 1.5%, four times the summed k-points by at most 3% (but one bare face's by 7%), and a deeper and finer relaxation by at most 6%. Cells 1.5 times as wide moved it by at most 3% for four rough faces and by +13% for an oxidised one, and raised four lone adsorbates' cross-sections by 0 to 23%. A smearing of 0.2 eV can itself change a face's reflections. Quantum wave packets, in tight-binding models fitted to DFT, were run on wide unrelaxed films 4 to 10 nm thick, with a lifetime of 15 fs. Their rise over the bulk's resistivity was the following multiple of this model's for the same finite film: 1.07 to 1.4 for rough Cu(111) and Cu(100), 1.4 to 1.6 for rough Rh(111), 1.6 to 2.4 for rough Mo(100), 0.8 to 0.9 for flat Cu(111), 1.2 to 1.3 for flat Rh(111), and 1.6 to 1.9 for flat Mo(100). On flat Cu(100) they gave a rise of 2 to 4%, where this model gives under 0.5%."], "members": [{"member": "Ru(0001)", "r²SCAN": 5.7, "PBEsol": 5.71, "LAK": 5.71}, {"member": "Ru(10-10), ending in Ru that lies 0.78 Å above the next layer", "r²SCAN": 5.43, "PBEsol": 5.43, "LAK": 5.44}, {"member": "Ru(11-20)"}]}]}